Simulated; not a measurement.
{"step": "MoOCl4* + Si* → MoOCl3* + SiCl*", "covered_by": "Si*, 6 in the cell, or 5.4 a nm²", "face": "Mo(321)", "about": "Part of a network of reactions for the thermal atomic layer deposition of Mo on itself. The slab was cut from the crystal at rev-vdW-DF2's lattice (a = 3.149 Å), and is 8.2 Å thick, with its lowest 45% of atoms held. It has narrow (110) terraces, between close-packed steps. In rev-vdW-DF2's tests of this slab with Cl, CO and an adatom, a finer k-mesh than the energies' moved an energy of adsorption by up to 0.02 eV (0.9%), a wider cell (where the site was the same) by 0.010 eV (0.5%), and more held layers by 0.007 eV (0.4%), where the percentages are of those energies' mean size.", "method": "Plane-wave PAW DFT in our DFT code. rev-vdW-DF2 made the structures and vibrations, from starts that learned potentials proposed, and r²SCAN+rVV10, optB88-vdW and RPBE are single points on those structures. optB88-vdW is close kin to rev-vdW-DF2, so their agreement shows little. RPBE has no dispersion, so it binds large fragments too weakly, to the slab and to each other. A star marks what is adsorbed. Energies are electronic, with no zero-point energy unless they say so. PET-MAD ran with D3 dispersion. The slab is Mo66, with its lowest 30 atoms held, in a cell of 1.11 nm² by 27.5 Å, with a dipole correction. Its k-mesh is 2×2 shifted for structures and 3×3 for energies, which are extrapolated from a Gaussian smearing of 0.2 eV. Each energy had a search for lower electronic states. rev-vdW-DF2's also tested for a magnet, and the other methods have spin only where it found one. In a bond or a structure the slab's atoms are marked (s) and the layer's (l), and z is from the slab's highest atom under the layer alone. Atoms count as bonded within 1.22 times the sum of their covalent radii plus 0.1 Å, and hollows of different stacking aren't told apart. Wavenumbers are with the slab held still, so by the reduced mass the stretch of a bond to one of its atoms is too low, by up to about half where that atom is much the lighter. The layer is held still too, so the stretch of a heavy atom's bond to one of its light atoms can be several times too low. The layer serves as the surface. Its atoms stay near their places in the lowest arrangement found in which all touch the slab, and none of the slab's moves by over about 1.8 Å. Each energy is taken against that layer alone. Whatever the equation names is added to the whole layer. Whether such a layer would form, or last at a process's temperature, isn't tested here. Each reactant and product is at its lowest found, in a cell of its own with the whole layer.", "the_layer_alone_in_rev-vdW-DF2": {"copies_by_their_bonds": {"Si to 6 Mo": 6}, "contacts_of_bonding_length_between_copies": {"Si–Si": 6}}, "search": "The learned potential PET-MAD began 18 scans and 40 guesses with the bonds half made, and refined the lowest. DFT tried 1 of its lowest paths, and a lower one may exist. Moves between sites are taken to be faster than the step.", "known_errors": ["Against 15 barriers of small molecules on Ru, Rh, Ir and NiAl, derived from measurements (three are those of functionals that match molecular beams, one of them RPBE), the mean absolute error was 0.41 eV (46% of the mean size) in rev-vdW-DF2, 0.50 (55%) in r²SCAN+rVV10, 0.35 (39%) in optB88-vdW and 0.16 (18%) in RPBE. On average rev-vdW-DF2 put the 7 from the gas 0.56 eV (77%) too low, the 5 splittings on the surface 0.29 eV (31%) too low and the 3 recombinations 0.28 eV (22%) too high. In rev-vdW-DF2, 29 differences between them of over 0.2 eV (0.87 on average) were 58% off, and 86% had the right sign. So rev-vdW-DF2 missed our pass mark (0.2 eV and 25%, with differences under 50% off and 85% right in sign). RPBE met it. Trends between faces are barely tested. No measured case had a halogen, a precursor or a large ligand, or was on Mo or a silicide.", "In all 26 whole reactions that were checked against tabulated enthalpies (of metal halides, carbonyls and RuO₄), all four methods put the way from the gaseous precursor to the film too far uphill, by a mean 1.6 to 1.9 eV a molecule (47% to 57% of the mean size). Their spread doesn't show this error, and how it's shared among the steps is unknown.", "That check is of clean faces. Among spectators only two values were checked, water's binding among O on Ru and CO's barrier to burning among O on Rh (with 0.44 of a layer, against the measured 0.5), and the mean absolute error was 0.18 eV (20% of the mean size) in rev-vdW-DF2, 0.33 (37%) in r²SCAN+rVV10, 0.18 (21%) in optB88-vdW and 0.27 (30%) in RPBE. These are too few for a pass.", "A lower arrangement may exist. A fragment that is no step's reactant has seldom had such a start.", "Of 161 random states and tops on covered faces, a search twice as long from another seed found one lower by over 0.1 eV for 29 (18%), by 1.12 eV at most, and only a higher one for 25. It found one for 1 of the 2 that had none.", "In 14 random cases with no spin in the narrower cells, VASP's r²SCAN+rVV10 gave the saddles' heights over their two ends within 0.008 eV of this program's on average (1.0% of their mean size), and 0.04 eV at worst."], "outcome": "On the lowest proposed path DFT couldn't converge this step's saddle, so the barrier is only an estimate, which may be too high or too low. The top is no stationary point: DFT relaxed it with its reacting coordinates held where PET-MAD's path was highest, and with springs on any other bond within the adsorbate that was about to part. ", "in_rev-vdW-DF2": {"apart": {"MoOCl4*": "Mo to 3 Mo and 1 Si; Cl to 1 Mo; Cl to 2 Mo; Cl to 1 Si; O to 3 Mo", "Si*": "Si to 4 Mo and 1 Si"}, "at_the_top": {"bonds_to_the_slab_Å": {"Mo1–Si(l)": [2.44], "Mo1–Mo(s)": [2.79, 2.92, 2.94], "Cl2–Mo(s)": [2.49, 2.7], "Cl3–Mo(s)": [2.56, 2.59], "Cl5–Si(l)": [2.4], "O6–Mo(s)": [2.08, 2.08, 2.2], "Si7–Mo(s)": [2.53, 2.58], "Si7–Si(l)": [2.56]}, "own_bonds_Å": {"Mo1–Cl3": 2.49, "Mo1–Cl4": 2.34, "Mo1–Cl5": 2.49, "Mo1–O6": 2.04, "Cl2–Si7": 2.49}, "bader_charge_e": -2.2, "bader_charges_e": {"Mo1": 1.04, "Cl2": -0.6, "Cl3": -0.55, "Cl4": -0.53, "Cl5": -0.57, "O6": -1.12, "Si7": 0.14}, "work_function_eV": {"the_layer_alone": 4.76, "with_it": 5.24}, "wavenumbers_cm-1": "40 57 73 97 101 111 115 139 142 170 195 204 218 220 236 249 255 322 338 449 543", "structure_Å": "Mo1 0.00 0.00 1.85; Cl2 -3.08 4.01 1.91; Cl3 0.29 2.44 2.26; Cl4 -1.54 0.11 3.61; Cl5 0.69 -2.20 2.79; O6 1.88 -0.12 1.07; Si7 -5.11 5.44 1.62; Mo(s) -1.24 0.99 -0.60; Mo(s) 0.79 -0.88 -0.68; Mo(s) 1.69 1.75 0.19; Si(l) -1.57 -1.49 0.73; Mo(s) -3.22 2.88 -0.54; Mo(s) -2.24 5.44 0.05; Mo(s) -0.25 3.62 0.05; Si(l) 0.72 -3.43 0.74; Mo(s) 3.68 -0.34 0.04; Mo(s) -5.19 4.79 -0.87; Mo(s) -4.21 7.22 0.06; Si(l) -7.07 4.07 0.71"}}, "notes": ["The equation's Si* is a further atom on the whole layer, which is often bound more weakly than the layer's own, and its coverage isn't the layer's. Handing the same piece to the layer's own atoms is another step, the plain splitting.", "The clean face's top is no saddle."], "doubts": ["Some of these results are doubtful; see the notes after them."], "notes_on_the_results": {"doubts": ["On PET-MAD 60 of 112 starts of MoOCl4* broke up, so it may split as it lands. Its state is only the lowest that stayed whole.", "On PET-MAD 50 of 64 starts of MoOCl4* on the clean face broke up, so it may split as it lands. Its state is only the lowest that stayed whole."]}, "run_times": ["a search for a fragment's layers with the learned potential PET-MAD (92 atoms): 1,812 s on 16 vCPUs (AMD EPYC).", "anneals by molecular dynamics, and relaxations with a learned potential, and not DFT (72 atoms): 118 s on one shared H100.", "relaxations with a learned potential, and not DFT (72 atoms): 1 s on one shared H100.", "rev-vdW-DF2 relaxation of a slab in our DFT code, 3 runs (72 atoms): 47 to 80 s each on 16 vCPUs (AMD EPYC, Intel Xeon).", "rev-vdW-DF2 single point on a slab in our DFT code, with a search for lower electronic states, 4 runs (72 to 79 atoms): 68 to 806 s each on 16 vCPUs (AMD EPYC, Intel Xeon).", "a search for a fragment's poses with the learned potential PET-MAD (78 atoms): 1,135 s on 16 vCPUs (Intel Xeon).", "a search for a step's saddles with the learned potential PET-MAD (79 atoms): 1,052 s on 16 vCPUs (AMD EPYC).", "rev-vdW-DF2 search for a saddle and its ends in our DFT code, with the learned potential PET-MAD choosing the steps (79 atoms): 2,838 s on 16 vCPUs (AMD EPYC).", "r²SCAN+rVV10 single point on a slab in our DFT code, with a search for lower electronic states, 2 runs (72 to 79 atoms): 173 to 286 s each on 16 vCPUs (AMD EPYC, Intel Xeon).", "optB88-vdW single point on a slab in our DFT code, with a search for lower electronic states, 2 runs (72 to 79 atoms): 57 to 141 s each on 16 vCPUs (AMD EPYC, Intel Xeon).", "RPBE single point on a slab in our DFT code, with a search for lower electronic states, 2 runs (72 to 79 atoms): 47 to 55 s each on 16 vCPUs (AMD EPYC).", "rev-vdW-DF2 force constants of an adsorbate by finite differences in our DFT code, 2 runs (79 atoms): 312 to 1,136 s each on 16 vCPUs (AMD EPYC, Intel Xeon)."]}